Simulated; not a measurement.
{"formula": "ZrNi5", "space_group": "F-43m", "property": "the elastic constants, and the bulk, shear and Young's moduli, in a hybrid", "method": {"name": "small strains in a hybrid, starting from the crystal as relaxed in HSEsol", "program": "dft", "run_in": "HSEsol", "in_general": "The crystal is strained slightly along each independent direction, in the hybrid that relaxed it and its own magnetic order. Each cell's atoms are relaxed on a coarse k-mesh, and r²SCAN's change of stress on a fine one corrects for that, except in a magnetic or correlated insulator, or where a strain nearly closes r²SCAN's gap. The moduli are Hill's means at 0 K. The DFT code relaxes the crystal and each strained cell's atoms, and gives the stresses. Our own scripts combine them and fit the constants.", "caveats": ["Those differ slightly, which adds to the error of any difference between the runs, and can by itself fail a check."]}, "caution": "Some of these results are doubtful; see the notes after them.", "structure": {"cell": {"a": 6.61}, "sites": [["Zr", "4a", 0, 0, 0], ["Ni", "4c", 0.25, 0.25, 0.25], ["Ni", "16e", 0.6227, 0.6227, 0.6227]], "relaxed_in": "HSEsol", "starting_structure": "a calculated one from the Materials Project"}, "values": {"bulk_modulus_in_GPa": null, "shear_modulus_in_GPa": null, "Young's_modulus_in_GPa": null}, "notes_on_the_results": {"notes": ["There are no reliable elastic constants in HSEsol. A strained cell lies 17.8 meV per atom lower than it would if its stress were linear in the strain, so the stresses give no reliable elastic constants. That can happen where a strain lets an open shell's orbitals or spins settle into another state, or where the crystal is near an instability.", "A linear fit to the stresses all the same gives, in GPa, C₁₁ = 295, C₁₂ = 149, C₄₄ = 111 (atoms relaxed under strains of about 2%). Hill's mean of those gives a bulk modulus of 198 GPa and a shear modulus of 93.7 GPa. These numbers may be far off, and don't count as results."]}, "run_times": {"this_calculation": ["r²SCAN relaxation in a fixed cell for the elastic constants, 6 runs (6 atoms, 15×15×15 k-mesh, spin-polarised): from 38 s (3 steps) to 4.8 min (4 steps) on 16 vCPUs, summing to 20 min.", "HSEsol relaxation in a fixed cell for the elastic constants, 3 runs (6 atoms, 5×5×5 k-mesh, spin-polarised): from 4.8 min (3 steps) to 8.5 min (6 steps) on 16 vCPUs, summing to 19 min.", "r²SCAN single point for the elastic constants, 10 runs (6 atoms, spin-polarised): from 8 s (5×5×5 k-mesh) to 25 s (6×6×6 k-mesh) on 4 vCPUs (Intel Xeon), summing to 3.0 min.", "r²SCAN single point for the elastic constants, 2 runs (6 atoms, 15×15×15 k-mesh, spin-polarised): 82 s to 2.0 min each on 4 vCPUs (Intel Xeon).", "r²SCAN single point for the elastic constants, 4 runs (6 atoms, 15×15×15 k-mesh, spin-polarised): 2.2 to 2.7 min each on 16 vCPUs (Intel Xeon), summing to 10 min.", "HSEsol single point for the elastic constants, 2 runs (6 atoms, 6×6×6 k-mesh, spin-polarised): 7.0 to 9.5 min each on 16 vCPUs (Intel Xeon).", "Together these used 18 vCPU-hours."]}}